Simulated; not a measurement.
{"formula": "ZnSnF6", "space_group": "R-3", "property": "point defect", "of": {"defect": "Al on Zn's site"}, "method": {"name": "r²SCAN supercell at one k-point, searched from several starting structures in PBEsol, corrected for its size, and set against HSE06's band edges", "program": "VASP 6.6.1, with our DFT code for the band edges and the permittivity, and pydefect 0.10.1 for the correction", "known_error": "Twenty donors' levels were 0.15 eV from measured ones on average, but the seven deeper than 0.1 eV were 0.4 off and the worst 1.4; formation energies were 0.5 eV off for Schottky and Frenkel pairs, nearly all in halides, and a like calculation of neutral oxygen vacancies was 0.8 eV off."}, "notes": ["Charges from +1 to −1 were calculated, in a supercell of 64 atoms whose images lie 10.3 Å apart. There, at one mean-value k-point, away from Γ, VASP relaxed ten defect structures with PBEsol, and then, with r²SCAN, the best at each charge that the defect held. A relaxation stops, often at its first step in the second functional, once it is predicted to gain under 4 meV more in the first or 8 meV in the second, and that gain is counted. One that runs out of steps may have up to 50 meV left. The size correction (after Kumagai and Oba) uses a static permittivity of 5.7 to 6.4 by axis.", "The remaining notes are on the crystal's structure and ground state.", "The gap of a halide in r²SCAN is typically 25 to 35% too narrow, by our tests."], "caution": "Some of these results are doubtful; see the notes after them.", "values": {"host_band_gap_eV": 6.36, "stable_charges": [1, 0], "further_charges_may_be_stable": true, "transition_levels": [{"charges": "+1/0", "above_valence_band_eV": null, "below_conduction_band_eV": null}], "formation_energy_with_fermi_level_at_valence_band_top_eV": {"+1": -4.29, "0": null, "-1": 8.17}, "formation_energy_with_fermi_level_in_mid_gap_eV": -1.11, "growth_for_these_energies": {"favours_the_defect": "most", "chemical_potentials_from_elements_at_0_K_eV": {"Al": -7.4, "Zn": -3.01}, "in_equilibrium_with": ["solid AlF₃ from the Materials Project", "solid SnF₃ (structure by analogy)"]}, "unpaired_electrons": {"+1": 0, "0": 1}}, "structure": {"cell": {"a": 5.137, "c": 13.936}, "sites": [["Zn", "3a", 0, 0, 0], ["Sn", "3b", 0, 0, 0.5], ["F", "18f", 0.0037, 0.373, 0.2488]], "relaxed_in": "r²SCAN", "starting_structure": "a calculated one from the Materials Project"}, "ground_state": {"method": "r²SCAN", "program": "our DFT code", "energy_above_hull_meV_per_atom": 0, "magnetic_order": "none"}, "notes_on_the_results": {"notes": ["Aligned by the mean electrostatic potential, HSE06's valence-band top lies 1.34 eV below r²SCAN's, and its conduction-band bottom 0.41 eV above r²SCAN's, whose gap is 4.61 eV with the supercell's settings. These values leave out spin–orbit coupling, which hardly changes the ground state's gap. Unless it is said below, a deep level stays put while those edges move, so its depth changes by that edge's shift.", "It isn't known whether the defect can turn negative.", "At a charge of +1, it has 6 F at 1.83 Å, where Zn had 6 F at 2.02 Å. At a charge of 0 the defect has the localised electron. 47% of its orbital is on one Sn, with 38% in all on five F nearby. The Sn's 6 bonds to F, of 1.97 to 2.06 Å, lengthen by between 0.10 and 0.23 Å.", "The following capture's numbers are only for information, and aren't settled, since the energy of one of its two charges isn't. At a charge of 0 the defect can capture a hole from the valence-band top, which frees 5.13 eV. The atoms then move, by 2.8 amu^½ Å in mass-weighted distance, and give 1.83 eV to phonons, so the emission peaks at 3.30 eV. Of that relaxation, 0.46 eV is the correction for the cell's size, mostly for the ions' polarisation beyond it. The motion and its forces are only those within the cell. By the forces that set off that motion, the phonons' mean energy is 57 meV, and so the Huang–Rhys factor is 32. That makes the band 0.76 eV wide at half its height in the cold, and 0.85 eV at 300 K. The two states' parabolas cross 1.5 eV up, which is the classical barrier to capture without light. Any error in HSE06's gap passes into these energies.", "At a charge of −1 the extra electrons spread widely from each of the search's usual starting structures that settled in PBEsol, whose conduction band lies too low. So three distorted starting structures were relaxed again at a k-point where that band lies 0.62 eV higher. The lowest structure that kept those electrons localised was relaxed in r²SCAN at the usual k-point, and kept them there too.", "Where this defect's charge is −1, an atom has left its site, or a carrier lies some way off, so the defect has no clear centre. The size correction's point charge is then put at whichever of several places, among the defect's parts, makes the correction largest. One point charge describes so extended a defect only roughly, so that energy and its levels are less sure.", "At a charge of 0 the electron is loosely trapped. In our tests such ones came out up to 1.1 eV deeper than in HSE06, so that charge's energy and levels aren't settled.", "These numbers aren't settled, and are only for information. With the Fermi level at the valence-band top, the formation energy came out at 0.84 eV at a charge of 0. A localised carrier's energy is from an orbital of the distorted cell without it, and moves with its band edge from r²SCAN to HSE06. Counted from the valence-band top, the runs put the level (+1/0) at 5.13 eV.", "F₂ is taken as no richer than at 1000 K and 1 bar, and all else is at 0 K. With the Fermi level less than 4.29 eV above the valence-band top its energy is below zero, so it would form until it had pushed the Fermi level back.", "Only the nearest neighbours are listed, so longer bonds may be left out. HSE06 often makes so wide a gap too narrow, by a few tenths of an eV or, in the widest, by over 2 eV, so levels may lie further from one edge or both than is given, and one just inside the true gap may be missed. The edges' error also passes into the formation energies of charged states, and of those with a shallow or localised carrier."]}, "run_times": {"this_property": ["Our DFT code, r²SCAN single point (8 atoms, 98 k-points): 6 s on 4 vCPUs (AMD EPYC).", "Our DFT code, HSE06 single point (8 atoms, 4×4×4 k-mesh): 11 s on 16 vCPUs (AMD EPYC).", "Our DFT code, r²SCAN single point with band energies (8 atoms, 6×6×6 k-mesh, bands at 4 k-points): 7 s on 4 vCPUs (AMD EPYC).", "Our DFT code, r²SCAN DFPT Γ-point phonons, permittivity and Born charges with their ground state (8 atoms, 98 k-points, further k-points of its own for the field's response): 11 s on 16 vCPUs (AMD EPYC).", "pydefect, finite-size charge corrections, 13 runs: 2 to 3 s each on 4 vCPUs (Intel Xeon), summing to 27 s.", "Its runs, timed or not, include those on the perfect crystal, and any on an element, but not those behind its hull of competing phases."]}}